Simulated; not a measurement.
{"formula": "IrSb", "space_group": "P6_3/mmc", "property": "surface energy and work function", "of": {"face": "(0 0 0 1)", "terminations": ["Sb, with Ir at 1.39 Å beneath it as cut", "Ir, with Sb at 1.39 Å beneath it as cut"]}, "method": {"name": "r²SCAN on a slab", "program": "dft", "known_error": "In our r²SCAN tests, work functions were 0.2 eV too low on average and up to 0.7 (37 faces of 16 crystals), and five elements' mean surface energies within 21% of measurement; compounds' are untested."}, "notes": ["The surface stress is rough: in our test on one face of a metal, it went from 0.8 to 1.9 N/m with the mesh and the thickness.", "The cut breaks 21.3 Ir–Sb (2.71 Å) and 7.1 Ir–Ir (2.78 Å) bonds per nm², for the two new faces together.", "The slab's two sides differ, so its energy and stress are their means, and any pair of numbers is in the order of the terminations.", "The slab is bare and stoichiometric. A learned potential (PET-OMat) chose its cut and starting positions, from which r²SCAN relaxed it, with its middle held. A reconstruction may have been missed, and no other thickness was tried.", "The values leave out spin–orbit coupling."], "values": {"mean_surface_energy_J_per_m2": 1.77, "work_function_eV": [4.77, 4.57], "mean_tensile_surface_stress_averaged_over_directions_N_per_m": 2.2, "outer_atoms_move_out_from_slab_middle_A": [{"Sb": -0.04}, {"Ir": -0.09}]}, "structure": {"cell": {"a": 4.029, "c": 5.561}, "sites": [["Ir", "2a", 0, 0, 0], ["Sb", "2c", "1/3", "2/3", 0.25]], "relaxed_in": "r²SCAN", "starting_structure": "a calculated one from the Materials Project", "slab": {"atoms": 12, "thickness_A": 16.7, "surface_cell": {"a": 4.03, "b": 4.03, "gamma": 120.0}}}, "ground_state": {"method": "r²SCAN", "program": "dft", "energy_above_hull_meV_per_atom": 95, "magnetic_order": "none"}, "notes_on_the_results": {"notes": ["Another cut of this face gives 1.69 J/m²."]}, "run_times": {"this_property": ["The learned potential PET-OMat, first guess at the structure, which DFT may not use (4 atoms): 7 s on 4 vCPUs (Intel Xeon).", "The learned potential PET-OMat, screening and relaxations of candidate slabs, 3 runs (at most 112 atoms): from 41 s (1 face) to 1.9 min (13 faces) on 16 vCPUs, summing to 3.4 min.", "r²SCAN relaxation in a fixed cell, 4 runs (cell with vacuum): from 9 s (12 atoms, 81 k-points, 4 steps) to 3.5 min (40 atoms, 30 k-points, 17 steps) on 16 vCPUs (AMD EPYC), summing to 4.7 min.", "r²SCAN single point, 4 runs: from 19 s (16 atoms, 140 k-points, cell with vacuum) to 92 s (40 atoms, 56 k-points, cell with vacuum) on 16 vCPUs (AMD EPYC), summing to 3.2 min.", "r²SCAN single point, 3 runs: from 12 s (4 atoms, 2,352 k-points) to 58 s (4 atoms, 2,464 k-points) on 4 vCPUs (AMD EPYC), summing to 96 s.", "r²SCAN single point (4 atoms, 2,660 k-points): 52 s on 4 vCPUs (AMD EPYC).", "r²SCAN single point, 2 runs: 15 s (8 atoms, 1,344 k-points) and 99 s (24 atoms, 112 k-points, cell with vacuum) on 16 vCPUs (AMD EPYC).", "r²SCAN relaxation in a fixed cell (24 atoms, 54 k-points, cell with vacuum, 6 steps): 3.5 min on 4 vCPUs (AMD EPYC).", "Together these used 3.9 vCPU-hours.", "These runs were for 5 cuts of its faces together."]}}